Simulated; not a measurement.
{"material": "amorphous Ge₁₅As₉Se₆₉S₇", "family": "selector and phase-change alloys", "design": {"base": "Se", "second": "Ge", "second_percent": 15, "third": "As", "third_percent": 9, "fourth": "S", "fourth_percent": 7}, "nominal_atomic_percent": {"As": 9.0, "Ge": 15.0, "S": 7.0, "Se": 69.0}, "method": "One cell of this glass, which learned potentials quenched from the melt and DFT then relaxed. One cell's values scatter about the glass's. The melts were cooled under a load, which was chosen to bring six trial glasses near their measured densities. So fast a quench leaves more disorder than a real glass has, and the composition may really crystallise or unmix. VASP then calculated the cells in r²SCAN+rVV10 at one k-point, without spin. A cell counts as relaxed if no force is over 0.15 eV/Å. A learned potential proposes how the ions follow a strain or a field, and directions in which it slides are pinned. That can leave one cell's modulus a fifth too high. The moduli are Voigt's averages, an upper bound. Neighbours are counted within 0.4 Å of the sum of their covalent radii but not across four-membered rings, and their means are over the atoms. The mean bond length averages each kind of bond's median. The formation energy is from the elements' crystals and molecules, whose runs had their own cutoff and k-meshes, with no correction. The electrons' responses are plain r²SCAN's. The spectrum is of independent electrons on a finer mesh, with the empty bands raised by HSE06's shift. Tauc's line is fitted where α is 100,000 to 400,000 per cm. The index is at 1550 nm, from that spectrum alone. The index leaves out the defects' absorption, below the Tauc gap or under 0.25 eV in r²SCAN. A nearly gapless cell's index can be a fifth from the others'.", "check_against_measurements": {"summary": "Against measurements on chalcogenide films and glasses, this method's mean error, and its root-mean-square error in a change, were: density 3% low and 4% (32 cases, and 1 with no value); Young's modulus 14% low and 20% (32 cases); index 7% high and 11% (18 cases); dielectric constant κ 4% high and 24% (8 cases, and 2 with no value); Tauc gap 22% low and 29% (27 cases). Over amorphous materials of all sorts, they were 1% high and 2% for 50 bond lengths, and 1% high and 13% for 53 coordination numbers. Between like materials the Tauc gap did no better than predicting no change. There were too few cases to judge dielectric constant κ. No formation energy or thermal conductivity was compared.", "properties": {"density": {"bar": "met", "least_change_taken_as_resolved": "10%"}, "Young's modulus": {"bar": "missed, with an error in a change of 20%, against a bar of 13% and 44% for predicting no change", "least_change_taken_as_resolved": "22%"}, "refractive index": {"bar": "missed, with an error in a change of 11%, against a bar of 3.5% and 22% for predicting no change", "least_change_taken_as_resolved": "13%"}, "mean bond length": {"bar": "missed, with an error in a change of 2.7% among films, against a bar of 2% and 22% for predicting no change", "least_change_taken_as_resolved": "4%"}, "mean coordination number": {"bar": "missed, with an error in a change of 13% (15% among films), against a bar of 10% and 69% for predicting no change", "least_change_taken_as_resolved": "17%"}}, "failed": {"Tauc gap, between like materials": "an error in a change of 29%, against a bar of 9% and 24% for predicting no change"}}, "atoms_in_the_cell": {"As": 8, "Ge": 15, "S": 7, "Se": 68}, "density_g_per_cm3": 4.132, "youngs_modulus_gpa": 13.072, "mean_coordination": 2.388, "mean_bond_length_angstrom": 2.372, "formation_energy_ev_per_atom": -0.079, "static_dielectric_constant": 8.19, "refractive_index": 2.518, "tauc_gap_ev": 1.724, "bulk_modulus_gpa": 11.173, "shear_modulus_gpa": 5.008, "electronic_dielectric_constant": 6.288, "hse06_gap_between_levels_at_gamma_ev": 1.941, "failures": [], "structure_from_the_learned_potential": {"cubic_cell_side_angstrom": 14.35, "positions_angstrom": {"As": [[3.098, 4.36, 3.729], [10.643, 6.98, 7.468], [4.822, 0.325, 8.026], [1.394, 11.147, 11.642], [6.978, 2.896, 0.209], [9.671, 4.842, 5.151], [12.26, 6.441, 2.913], [1.336, 4.79, 12.732]], "Ge": [[9.87, 11.093, 11.204], [12.753, 3.16, 10.629], [14.325, 9.047, 9.463], [7.015, 9.719, 3.706], [13.398, 9.086, 6.165], [13.194, 13.944, 5.441], [7.319, 8.637, 11.419], [4.591, 5.136, 13.752], [7.058, 0.455, 11.154], [6.048, 7.932, 0.76], [3.848, 1.253, 10.138], [12.33, 4.926, 13.563], [3.175, 12.387, 0.13], [4.856, 11.913, 5.905], [0.456, 1.629, 9.207]], "S": [[4.877, 6.135, 1.399], [5.072, 1.012, 11.991], [12.653, 1.145, 9.646], [0.294, 3.815, 9.592], [1.662, 4.246, 0.558], [13.52, 10.455, 7.935], [9.599, 12.902, 12.475]], "Se": [[11.582, 12.155, 5.363], [3.806, 6.511, 4.644], [11.988, 1.629, 5.731], [2.204, 9.381, 10.146], [12.93, 9.281, 11.407], [8.276, 2.862, 5.403], [7.093, 0.169, 8.798], [7.426, 13.042, 12.699], [0.367, 13.372, 7.192], [4.388, 0.55, 4.186], [5.082, 0.636, 1.914], [3.592, 11.889, 12.182], [0.742, 4.412, 4.198], [5.254, 12.755, 1.271], [3.434, 3.099, 14.246], [14.337, 10.217, 4.294], [5.82, 6.281, 8.841], [8.352, 11.676, 3.23], [11.157, 8.521, 5.647], [9.392, 9.133, 12.46], [12.207, 8.207, 1.24], [0.327, 14.266, 3.615], [8.762, 2.092, 11.422], [10.319, 5.362, 12.38], [3.106, 6.421, 12.43], [12.191, 11.476, 10.968], [9.851, 11.175, 1.53], [5.461, 8.7, 12.923], [9.046, 1.962, 13.727], [11.778, 10.173, 2.496], [3.403, 5.591, 6.812], [1.726, 0.455, 10.817], [11.104, 4.847, 10.21], [6.232, 9.954, 5.977], [12.97, 2.729, 12.93], [11.52, 4.817, 6.743], [3.852, 3.442, 5.883], [1.936, 0.049, 0.399], [11.743, 4.568, 1.475], [9.598, 13.447, 5.595], [2.257, 9.681, 4.743], [6.911, 3.923, 3.798], [6.725, 4.656, 12.898], [3.628, 3.612, 9.803], [5.151, 9.555, 2.25], [1.369, 1.169, 7.078], [13.093, 12.573, 0.588], [7.791, 6.662, 10.217], [8.34, 3.921, 1.895], [14.013, 6.515, 13.083], [5.842, 3.969, 8.944], [0.089, 13.744, 13.432], [3.112, 11.844, 4.287], [8.827, 10.834, 9.088], [4.051, 12.394, 8.114], [13.881, 6.867, 8.677], [6.214, 13.736, 5.133], [0.424, 7.186, 6.53], [13.39, 1.389, 2.343], [0.654, 9.937, 13.638], [0.326, 6.466, 3.045], [8.369, 7.815, 1.119], [2.252, 10.383, 0.991], [8.202, 7.649, 3.477], [6.68, 10.398, 9.934], [8.473, 6.406, 6.537], [11.739, 14.283, 1.49], [10.406, 0.646, 7.161]]}}, "structure_relaxed_by_dft": {"cubic_cell_side_angstrom": 14.305, "positions_angstrom": {"As": [[2.981, 4.412, 3.749], [10.648, 7.054, 7.397], [4.828, 0.412, 8.05], [1.406, 11.061, 11.512], [6.93, 2.948, 0.279], [9.61, 4.806, 5.192], [12.087, 6.364, 2.771], [1.276, 4.689, 12.702]], "Ge": [[9.854, 11.106, 11.259], [12.675, 3.092, 10.439], [14.179, 9.008, 9.335], [6.985, 9.627, 3.808], [13.357, 9.115, 6.054], [13.253, 13.898, 5.495], [7.283, 8.644, 11.539], [4.488, 5.084, 13.783], [7.119, 0.533, 11.161], [5.987, 7.843, 0.866], [3.9, 1.315, 10.172], [12.19, 4.817, 13.409], [3.266, 12.18, 0.076], [4.901, 11.963, 5.905], [0.548, 1.612, 9.124]], "S": [[4.789, 6.055, 1.49], [5.113, 1.013, 12.021], [12.733, 1.005, 9.56], [0.26, 3.812, 9.428], [1.539, 4.116, 0.575], [13.249, 10.425, 7.882], [9.662, 12.931, 12.527]], "Se": [[11.525, 12.243, 5.33], [3.654, 6.556, 4.709], [12.224, 1.713, 5.882], [2.136, 9.343, 9.896], [12.843, 9.204, 11.323], [8.215, 2.821, 5.468], [7.122, 0.43, 8.784], [7.474, 13.055, 12.683], [0.454, 13.191, 7.228], [4.441, 0.505, 3.958], [5.272, 0.442, 1.731], [3.602, 11.81, 12.038], [0.585, 4.396, 4.165], [5.353, 12.471, 1.221], [3.359, 3.021, 14.26], [14.301, 10.336, 4.236], [5.85, 6.39, 8.913], [8.303, 11.572, 3.307], [11.16, 8.45, 5.454], [9.343, 9.199, 12.58], [12.209, 8.191, 1.167], [0.404, 14.174, 3.627], [8.784, 2.196, 11.471], [10.221, 5.291, 12.192], [3.015, 6.407, 12.5], [12.182, 11.44, 10.98], [9.703, 11.089, 1.511], [5.407, 8.709, 13.023], [9.021, 2.041, 13.79], [11.674, 10.146, 2.401], [3.214, 5.574, 6.841], [1.774, 0.575, 10.858], [11.035, 4.807, 10.013], [6.205, 9.957, 6.065], [12.857, 2.643, 12.742], [11.497, 4.861, 6.754], [3.666, 3.432, 5.887], [2.044, 14.189, 0.439], [11.566, 4.46, 1.351], [9.642, 13.703, 5.427], [2.259, 9.793, 4.704], [6.796, 3.937, 3.934], [6.615, 4.672, 12.88], [3.69, 3.655, 9.729], [5.074, 9.4, 2.42], [1.535, 1.002, 7.058], [13.133, 12.406, 0.501], [7.818, 6.727, 10.237], [8.214, 3.981, 2.024], [13.882, 6.408, 12.985], [5.888, 4.077, 8.828], [0.196, 13.644, 13.378], [3.145, 11.966, 4.275], [8.705, 10.871, 9.182], [4.194, 12.389, 8.164], [13.779, 6.827, 8.512], [6.231, 13.819, 5.131], [0.497, 7.262, 6.432], [13.403, 1.289, 2.296], [0.712, 9.775, 13.486], [0.192, 6.398, 2.921], [8.311, 7.754, 1.191], [2.358, 10.13, 0.853], [8.19, 7.564, 3.562], [6.581, 10.386, 10.056], [8.437, 6.435, 6.538], [11.782, 14.115, 1.456], [10.436, 0.803, 7.106]]}}, "run_times": ["melt and quench on a learned NEP in LAMMPS, and an anneal on PET-MAD-S 1.6, 6 runs (98 to 102 atoms): 680 to 751 s each on 4 vCPUs (Intel Xeon).", "r²SCAN+rVV10 relaxation in VASP, 6 runs (98 to 102 atoms): 417 to 1,526 s each on 16 vCPUs (AMD EPYC).", "r²SCAN response to a field in VASP, 3 runs (98 to 102 atoms): 2,212 to 2,568 s each on 16 vCPUs (AMD EPYC).", "r²SCAN+rVV10 force constants in VASP, 3 runs (98 to 102 atoms): 590 to 783 s each on 16 vCPUs (AMD EPYC, Intel Xeon).", "r²SCAN+rVV10 elastic constants in VASP, 6 runs (98 to 102 atoms): 839 to 1,521 s each on 16 vCPUs (AMD EPYC, Intel Xeon).", "HSE06 levels in VASP, 4 runs (98 to 102 atoms): 233 to 1,281 s each on 16 vCPUs (AMD EPYC, Intel Xeon).", "r²SCAN optical spectrum in VASP, 4 runs (98 to 102 atoms): 783 to 1,015 s each on 16 vCPUs (AMD EPYC, Intel Xeon).", "r²SCAN response to a field in VASP, with no result: 101 s on 16 vCPUs (Intel Xeon)."]}